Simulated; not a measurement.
{"formula": "Sm3AgSiS7", "space_group": "P6_3", "property": "elastic stiffness", "method": {"name": "r²SCAN, from the stresses under strains of about 1% with the atoms relaxed, at 0 K", "program": "our DFT code", "known_error": "In our tests of r²SCAN on semiconductors and insulators without moments, the bulk modulus was typically 6% from the measured one (167 crystals), and the shear modulus 4%, mostly too high (57)."}, "notes": ["The constants are the independent ones, in Voigt's notation, with x along a and y in the plane of a and b.", "The first three moduli are a polycrystal's, as Hill's means of Reuss's and Voigt's bounds, and they give the sound speeds and the Debye temperature. The hydrostatic bulk modulus is a single crystal's, in the limit of zero pressure. The minimum conductivity is Cahill's estimate of what vibrations alone would carry in the same solid fully disordered, at high temperature, and isn't the crystal's.", "An elastically stable crystal can still have unstable vibrations.", "With 4f held in the core, any softening from those electrons' order or their response to a strain is left out. In our tests on 19 such crystals of trivalent lanthanides, eight of them elements, the bulk modulus was typically 4% from the measured one.", "The remaining notes are on the crystal's structure and ground state.", "Sm is calculated as trivalent, with its 4f electrons held in the core, so their moment and levels are left out. Its PAW file is pslibrary's, regenerated with an added f projector that was set by agreement with VASP.", "Sm's empty 4f level may really lie below the conduction band, and narrow the gap.", "r²SCAN puts Cu's and Ag's filled d levels too high, so such a compound's gap is typically 0.6 to 1.1 eV too narrow, and can close."], "values": {"bulk_modulus_GPa": 73.5, "shear_modulus_GPa": 37.4, "young_modulus_GPa": 96.0, "poisson_ratio": 0.28, "elastically_stable": true, "elastic_constants_GPa": {"C11": 122, "C12": 41.3, "C13": 52.9, "C33": 125, "C44": 36.9}, "density_g_per_cm3": 5.23, "hydrostatic_bulk_modulus_GPa": 73.4, "bulk_modulus_bounds_GPa": [73.4, 73.6], "shear_modulus_bounds_GPa": [37.3, 37.6], "universal_anisotropy_index": 0.04, "bulk_over_shear_modulus": 1.96, "young_moduli_along_x_y_z_GPa": [95.7, 95.7, 90.7], "linear_compressibilities_along_x_y_z_per_TPa": [4.88, 4.88, 3.87], "longitudinal_sound_speed_km_per_s": 4.86, "transverse_sound_speed_km_per_s": 2.68, "mean_sound_speed_km_per_s": 2.98, "debye_temperature_K": 319, "minimum_lattice_thermal_conductivity_W_per_m_K": 0.74}, "structure": {"cell": {"a": 10.209, "c": 5.711}, "sites": [["Ag", "2a", 0, 0, 0], ["Sm", "6c", 0.1243, 0.36, 0.4537], ["Si", "2b", "1/3", "2/3", 0.8632], ["S", "2b", "1/3", "2/3", 0.231], ["S", "6c", 0.093, 0.2697, 0.9703], ["S", "6c", 0.1139, 0.5898, 0.7167]], "relaxed_in": "r²SCAN", "starting_structure": "a calculated one from the Materials Project"}, "ground_state": {"method": "r²SCAN", "program": "our DFT code", "energy_above_hull_meV_per_atom": 0, "magnetic_order_without_4f_moments": "none"}, "run_times": {"this_property": ["Our DFT code, r²SCAN relaxation in a fixed cell for the elastic constants, 5 runs (24 atoms, 45 k-points): from 21 s (4 steps) to 69 s (5 steps) on 16 vCPUs (AMD EPYC), summing to 3.7 min."]}}